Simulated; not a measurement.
{"formula": "CuTiF6", "space_group": "I4/mmm", "property": "electric field gradients and quadrupole couplings", "method": {"name": "r²SCAN+U (U = 3 eV on Cu and 1.4 eV on Ti)", "program": "dft", "known_error": "In our tests on 74 crystals, none a known magnet or with a U, 83 quadrupole couplings lay typically 10% from the measured ones, but small ones can be far off, and in four salts with nearly degenerate d orbitals Fe's Mössbauer splittings were mostly 1.6 to 3 times too large."}, "notes": ["The gradients are for atoms at rest. Vzz is the tensor's principal value of largest size. A coupling is the size of eQVzz/h, for the isotope's tabulated quadrupole moment Q (Stone, IAEA, INDC(NDS)-0833, 2021). A site's number counts its element's sites in the structure's order.", "The gradients are those of the magnetic state, whose order, uneven filling of the orbitals or slight distortion can give a site a gradient or an asymmetry that the structure's symmetry forbids. Where it makes a site's atoms differ, the largest is given. An NQR line leaves out the hyperfine field of that order, which would split it.", "The remaining notes are on the crystal's structure and ground state.", "In our tests on five chlorides and bromides, the gap in r²SCAN with a U was up to 1.5 eV too narrow. We have tested no fluoride, whose gap may be several eV too narrow.", "r²SCAN+U can choose the wrong magnetic order, or give one to a crystal that really has none.", "With a U, an order of the d orbitals can distort a crystal far more than it really does."], "caution": "The crystal's structure or ground state is in some doubt; see the notes after the results.", "values": {"sites": {"Cu": {"Vzz_1e21_V_per_m2": 31.5, "asymmetry": 0.0, "Vzz_axis": "along c (towards a neighbouring F)", "isotope": "63Cu", "quadrupole_coupling_size_MHz": 167, "highest_NQR_line_MHz": 83.7}, "Ti": {"Vzz_1e21_V_per_m2": 3.43, "asymmetry": 0.0, "isotope": "49Ti", "quadrupole_coupling_size_MHz": 20.5, "highest_NQR_line_MHz": 4.4}, "F1": {"Vzz_1e21_V_per_m2": 13.0, "asymmetry": 0.0}, "F2": {"Vzz_1e21_V_per_m2": 9.4, "asymmetry": 0.09}}}, "structure": {"cell": {"a": 5.545, "c": 7.572}, "sites": [["Cu", "2a", 0, 0, 0], ["Ti", "2b", 0, 0, 0.5], ["F", "4e", 0, 0, 0.2495], ["F", "8h", 0.263, 0.263, 0]], "relaxed_in": "r²SCAN+U (U = 3 eV on Cu and 1.4 eV on Ti)", "starting_structure": "a calculated one from the Alexandria database"}, "ground_state": {"method": "r²SCAN+U", "program": "dft", "energy_above_hull_meV_per_atom": 13, "magnetic_order": "antiferromagnetic"}, "notes_on_the_results": {"notes": ["By Löwdin's projections, Cu's d orbitals hold 9.08 electrons, and dxy + dx²−y² − (dxz + dyz)/2 − dz² is +0.85, with z along the axis of Vzz. These counts move charge from anions to cations, so they compare only between sites with like neighbours, and to about 0.03 electron. A positive imbalance makes Vzz more positive, but uneven p orbitals, which aren't counted, often outweigh it.", "The remaining notes are on the crystal's structure and ground state.", "The crystal's relaxation began in space group Fm-3m with 8 atoms in the primitive cell, and didn't keep that symmetry.", "The crystal lies 13 meV per atom above another structure of this formula, one built by analogy in space group P-1.", "The electrons with a U may settle in several states, and this is the lowest that a search found in this cell."]}, "run_times": {"this_property": ["r²SCAN+U single point with electric field gradients (16 atoms, 256 k-points, spin-polarised): 28 s on 16 vCPUs (AMD EPYC).", "r²SCAN+U single point (16 atoms, 256 k-points, spin-polarised): 32 s on 16 vCPUs (AMD EPYC).", "Together these used 16 vCPU-minutes."]}}